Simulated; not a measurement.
{"formula": "Sr4CaYCu4Co2O14", "space_group": "C2/m", "property": "relaxed structure and formation energy", "method": {"name": "r²SCAN+U (U = 2.3 eV on Co)", "program": "dft", "known_error": "On oxides and halides with a U in our tests, it missed measured formation enthalpies by 0.03 eV per atom and volumes by 1% on average. Its competing phases and elements may have used any of our builds. Put on one zero, their energies agreed within 0.13 meV per atom in nine of ten, but about one magnetic run in fifty ended in another state."}, "notes": ["A learned potential took the relaxation's first steps, and DFT finished it. No distortion of lower symmetry was looked for, except any that an order of spins or orbitals brings, so the crystal may be unstable against one.", "The hull is built from a list of measured and predicted phases of these elements, in the same method. Most of those were relaxed by a learned potential and then loosely by DFT, which in a few left the potential's cell as it was.", "The energies of the metals with a U, and of O₂, F₂ and Cl₂, each have a shift that is fitted to measured formation enthalpies.", "The states at the Fermi level are averaged over about 0.1 eV.", "A label such as Sr1 counts that element's sites, in the structure's order.", "Our list of phases has no other structure of this formula, so none was compared.", "The relaxed crystal is itself among the listed phases, one from the Materials Project.", "r²SCAN binds monovalent Cu in oxides too weakly against divalent Cu and the metal, by about 0.1 eV for each Cu atom in our test against measurement. So it makes Cu₂O unstable against CuO and Cu, though the real one is stable.", "r²SCAN+U can choose the wrong magnetic order, or give one to a crystal that really has none."], "caution": "Some of these results are doubtful; see the notes after them.", "values": {"formation_energy_eV_per_atom": -2.129, "energy_above_hull_meV_per_atom": 17, "band_gap_eV": 0.0, "states_at_fermi_level_per_eV_per_atom": 0.18, "unenhanced_sommerfeld_coefficient_mJ_per_K2_per_mol_of_atoms": 0.42, "density_g_per_cm3": 5.38, "volume_Å3_per_atom": 12.78, "magnetic_order": "ferrimagnetic", "kind_of_order_is_decided_in_this_method": true, "net_moment_μB_per_formula_unit": 7.8, "dimensions_of_bonding": 3, "is_polar": false, "nearest_neighbours_Å": {"Co–O": 1.81, "Cu–O": 1.9, "Y–O": 2.38, "Sr–O": 2.39, "Ca–O": 2.42}, "neighbours": {"Sr1 and Sr2": "9 O at 2.39 to 2.87 Å", "Ca": "8 O (2 at 2.42, 4 at 2.44 and 2 at 2.46 Å) [CaO₈ cube]", "Y": "8 O (2 at 2.38, 4 at 2.39 and 2 at 2.40 Å) [YO₈ cube]", "Cu": "5 O (1 at 1.90, 3 at 1.91 and 1 at 2.38 Å) [CuO₅ square pyramid]", "Co": "4 O (2 at 1.81 and 2 at 1.96 Å) [CoO₄, with angles of 85, 103 and 144°]", "O1, O2 and O4": "2 Cu at 1.90 to 1.91 Å (168 to 171° apart), 1 Y at 2.38 to 2.40 Å, 1 Ca at 2.42 to 2.46 Å and 2 Sr at 2.71 to 2.77 Å", "O3": "2 Co at 1.96 Å (95° apart) and 2 Sr at 2.39 Å", "O5": "1 Co at 1.81 Å, 1 Cu at 2.38 Å and 4 Sr (2 at 2.63, 1 at 2.86 and 1 at 2.87 Å)"}, "shortest_distances_of_other_pairs_Å": {"Co–Co": 2.88, "Y–Cu": 3.15, "Ca–Cu": 3.15, "Sr–Cu": 3.19, "Cu–Cu": 3.31, "Sr–Co": 3.34, "Sr–Ca": 3.43, "Sr–Y": 3.48, "Sr–Sr": 3.69, "Ca–Y": 3.79}, "lowest_mixture_of_other_formulas": [{"formula": "Sr2CuO3", "space_group": "Immm", "share_of_atoms": 0.462, "formation_energy_eV_per_atom": -2.391, "structure_is_from": "the Materials Project"}, {"formula": "YCu2O4", "space_group": "C2/c", "share_of_atoms": 0.269, "formation_energy_eV_per_atom": -1.995, "structure_is_from": "the Materials Project"}, {"formula": "CaCo2O4", "space_group": "Pmmn", "share_of_atoms": 0.269, "formation_energy_eV_per_atom": -1.879, "structure_is_from": "the Materials Project"}], "energy_above_that_mixture_meV_per_atom": 17}, "structure": {"cell": {"a": 7.62, "b": 7.575, "c": 12.132, "beta": 108.41}, "sites": [["Sr", "4i", 0.1423, 0, 0.2983], ["Sr", "4i", 0.3396, 0, 0.6978], ["Ca", "2a", 0, 0, 0], ["Y", "2b", 0, 0.5, 0], ["Cu", "8j", 0.1775, 0.2504, 0.8562], ["Co", "4h", 0, 0.3102, 0.5], ["O", "4i", 0.1903, 0, 0.8731], ["O", "4i", 0.3212, 0, 0.1316], ["O", "4i", 0.3253, 0, 0.4984], ["O", "8j", 0.0657, 0.2543, 0.1302], ["O", "8j", 0.0732, 0.2355, 0.6497]], "relaxed_in": "r²SCAN+U (U = 2.3 eV on Co)", "before_relaxation": {"source": "a calculated one from the Materials Project", "space_group": "C2/m", "cell": {"a": 7.73, "b": 7.677, "c": 12.248, "beta": 108.29}, "sites": [["Sr", "4i", 0.138, 0, 0.2997], ["Sr", "4i", 0.3411, 0, 0.6982], ["Ca", "2a", 0, 0, 0], ["Y", "2b", 0, 0.5, 0], ["Cu", "8j", 0.177, 0.2506, 0.8516], ["Co", "4h", 0, 0.3118, 0.5], ["O", "4i", 0.1926, 0, 0.8755], ["O", "4i", 0.3207, 0, 0.134], ["O", "4i", 0.3275, 0, 0.4984], ["O", "8j", 0.0643, 0.2558, 0.1307], ["O", "8j", 0.0724, 0.2322, 0.6475]]}}, "notes_on_the_results": {"notes": ["Through its 9 O, Sr1 shares faces with 4 Sr, 1 Ca and 4 Cu, edges with 2 Co, and corners with 5 Sr, 4 Y and 2 Co. Through its 9 O, Sr2 shares faces with 4 Sr, 1 Y and 4 Cu, edges with 2 Co, and corners with 5 Sr, 4 Ca and 2 Co. Through its 8 O, Ca shares faces with 2 Sr, edges with 4 Y and 8 Cu, and corners with 8 Sr. Through its 8 O, Y shares faces with 2 Sr, edges with 4 Ca and 8 Cu, and corners with 8 Sr. Through its 5 O, Cu shares faces with 4 Sr, edges with 2 Ca and 2 Y, and corners with 4 Cu (Cu–O–Cu 168 to 171°) and 1 Co. Through its 4 O, Co shares edges with 4 Sr and 1 Co, and corners with 4 Sr and 2 Cu.", "The formation energy is relative to fcc Sr (ferromagnetic in r²SCAN, unlike the real metal; the moments lower that metal by about 8 meV per Sr atom), fcc Ca, hcp Y (ferromagnetic in r²SCAN, unlike the real metal; the moments lower that metal by about 40 meV per Y atom), fcc Cu, Co's fitted energy and O₂'s fitted energy.", "Occupations of the d shells' natural orbitals, out of 1 for each spin, with U = 2.3 eV on Co: Co, majority 1.00 × 2, 0.99 × 2, 0.97 and minority 0.99, 0.38, 0.28, 0.21, 0.20.", "The electrons with a U may settle in several states, and this is the lowest that a search found in this cell.", "The crystal comes out as a metal with its U, which suits insulators: a U favours moments, and an order of charges or orbitals that would open a gap can be missed."]}, "run_times": {"relaxation_and_ground_state": ["The learned potential PET-OMat, first guess at the structure, which DFT may not use (26 atoms): 12 s on 4 vCPUs (AMD EPYC).", "r²SCAN+U single point, 5 runs (26 atoms, spin-polarised): from 27 s (24 k-points, light settings) to 57 s (30 k-points) on 4 vCPUs (AMD EPYC), summing to 3.1 min.", "r²SCAN+U single point, 34 runs: from 15 s (26 atoms, 72 k-points, light settings) to 9.7 min (52 atoms, 162 k-points, spin-polarised) on 16 vCPUs, summing to 40 min.", "r²SCAN+U search for the lowest filling of the orbitals, 2 runs (26 atoms, 9 k-points, spin-polarised, light settings): 45 to 65 s each on 4 vCPUs (AMD EPYC).", "r²SCAN+U relaxation, 3 runs (26 atoms, spin-polarised): from 1.9 min (135 k-points, 6 steps) to 4.0 min (147 k-points, 5 steps) on 16 vCPUs, summing to 9.3 min.", "r²SCAN+U single point with band energies (26 atoms, 324 k-points, bands at 164 k-points, spin-polarised): 3.6 min on 16 vCPUs (AMD EPYC).", "Together these used 15 vCPU-hours."]}}